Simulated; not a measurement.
{"formula": "Ca4Ta2O9", "space_group": "P6_3/m", "property": "electric field gradients and quadrupole couplings", "method": {"name": "r²SCAN", "program": "dft", "known_error": "In our tests on 74 crystals, 83 quadrupole couplings of various elements lay typically 10% from the measured ones, and within 25% four times in five, though small ones can be far off."}, "notes": ["The gradients are for atoms at rest. Vzz is the tensor's principal value of largest size. A coupling is the size of eQVzz/h, for the isotope's tabulated quadrupole moment Q (Stone, IAEA, INDC(NDS)-0833, 2021). A site's number counts its element's sites in the structure's order.", "Spin–orbit coupling is left out, which can move the gradients at and beside Ta. In our tests it moved some heavy elements' by next to nothing, and Bi's in Bi₂Se₃ by over half.", "The remaining notes are on the crystal's structure and ground state.", "In a wide-gap oxide of Ti, V, Nb, Ta, Mo or W, the gap in r²SCAN is typically 0 to 15% below the measured edge of absorption, by our tests."], "caution": "Some of these results are doubtful; see the notes after them.", "values": {"sites": {"Ca1": {"Vzz_1e21_V_per_m2": 4.42, "asymmetry": 0.0, "isotope": "43Ca", "quadrupole_coupling_size_MHz": 4.36, "highest_NQR_line_MHz": 0.935}, "Ca2": {"Vzz_1e21_V_per_m2": -2.0, "asymmetry": 0.0, "isotope": "43Ca", "quadrupole_coupling_size_MHz": 1.98, "highest_NQR_line_MHz": 0.423}, "Ca3": {"Vzz_1e21_V_per_m2": 3.84, "asymmetry": 0.0, "isotope": "43Ca", "quadrupole_coupling_size_MHz": 3.79, "highest_NQR_line_MHz": 0.812}, "Ta": {"Vzz_1e21_V_per_m2": 25.8, "asymmetry": 0.0, "isotope": "181Ta", "quadrupole_coupling_size_MHz": 1976, "highest_NQR_line_MHz": 424}, "O1": {"Vzz_1e21_V_per_m2": -3.31, "asymmetry": 0.83, "Vzz_axis": "at right angles to c", "isotope": "17O", "quadrupole_coupling_size_MHz": 2.05, "highest_NQR_line_MHz": 0.558}, "O2": {"Vzz_1e21_V_per_m2": 1.34, "asymmetry": 0.55, "Vzz_axis": "at 85° to its shortest bond (to Ta)", "isotope": "17O", "quadrupole_coupling_size_MHz": 0.831, "highest_NQR_line_MHz": 0.237}}}, "structure": {"cell": {"a": 5.655, "c": 15.022}, "sites": [["Ca", "2a", 0, 0, 0.25], ["Ca", "2b", 0, 0, 0], ["Ca", "4f", "1/3", "2/3", 0.1424], ["Ta", "4f", "1/3", "2/3", 0.6499], ["O", "6h", 0.428, 0.0329, 0.25], ["O", "12i", 0.057, 0.3437, 0.598]], "relaxed_in": "r²SCAN", "starting_structure": "a calculated one from the Alexandria database"}, "ground_state": {"method": "r²SCAN", "program": "dft", "energy_above_hull_meV_per_atom": 34, "magnetic_order": "none"}, "notes_on_the_results": {"notes": ["By Löwdin's projections, O1's p orbital along the axis of Vzz holds 1.74 electrons, and the two across it 1.66 each on average; O2's p orbital along the axis of Vzz holds 1.66 electrons, and the two across it 1.66 each on average. These counts move charge from anions to cations, so they compare only between sites with like neighbours, and to about 0.03 electron. In our tests an imbalance of under 0.2 electron followed the gradient poorly.", "Where the asymmetry is near 1, Vzz's sign and axis say little.", "The remaining notes are on the crystal's structure and ground state.", "The crystal's relaxation began in space group P-3 with 30 atoms in the primitive cell, and ended within 0.03 Å of the higher symmetry of space group P6_3/m.", "The crystal lies 34 meV per atom above another structure of this formula, one from the Materials Project in space group P2_1/c."]}, "run_times": {"this_property": ["r²SCAN single point with electric field gradients (30 atoms, 96 k-points): 8 s on 16 vCPUs (AMD EPYC).", "r²SCAN single point (30 atoms, 96 k-points): 12 s on 16 vCPUs (AMD EPYC).", "Together these used 5.3 vCPU-minutes."]}}